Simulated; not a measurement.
{"formula": "C12H8N6", "space_group": "P2_1/c", "property": "Bader charges", "method": {"name": "r²SCAN+rVV10, with Bader's analysis of the density", "program": "our DFT code", "known_error": "In our tests on over 100 crystals, our DFT code's and VASP's mean charges of an element differed by 0.01 e in the median, and by about 0.3 e at most, in perchlorates, where our DFT code's match a calculation with all the electrons."}, "notes": ["Sites are numbered by element in the order of the structure's list, and are given only where an element's atoms differ by 0.05 e or more.", "A Bader charge is not an oxidation state: in a salt it's usually smaller, and in an alloy it also counts how the atoms share the space.", "Our own script averages the atoms' charges, and gives any maximum of the density on a bond between two like atoms of a non-metal or metalloid to those atoms."], "caution": "The crystal's structure or ground state is in some doubt; see the notes after the results.", "structure": {"cell": {"a": 4.965, "b": 5.267, "c": 18.488, "beta": 92.1}, "sites": [["C", "4e", 0.046, 0.114, 0.3429], ["C", "4e", 0.0808, 0.2241, 0.1009], ["C", "4e", 0.0907, 0.5658, 0.8974], ["C", "4e", 0.1712, 0.5812, 0.2055], ["C", "4e", 0.2893, 0.2071, 0.1529], ["C", "4e", 0.3096, 0.5311, 0.9519], ["H", "4e", 0.055, 0.0776, 0.0602], ["H", "4e", 0.1776, 0.2762, 0.3386], ["H", "4e", 0.2176, 0.7227, 0.2469], ["H", "4e", 0.4243, 0.0447, 0.153], ["N", "4e", 0.3381, 0.1175, 0.704], ["N", "4e", 0.3428, 0.7095, 0.0036], ["N", "4e", 0.4631, 0.1785, 0.4477]], "relaxed_in": "r²SCAN+rVV10", "starting_structure": "a measured one from the Crystallography Open Database"}, "values": {"mean_charges_e": {"C": 0.34, "H": 0.1, "N": -0.82}, "charges_of_unlike_sites_e": {"C1": -0.02, "C2": -0.05, "C3": -0.02, "C4": 0.56, "C5": 0.55, "C6": 1.04, "N1": -1.27, "N2": -0.6, "N3": -0.59}, "mean_basin_volumes_Å3": {"C": 9.2, "H": 5.8, "N": 14.1}}, "ground_state": {"method": "r²SCAN+rVV10", "program": "our DFT code", "energy_above_hull_meV_per_atom": 327, "magnetic_order": "none"}, "notes_on_the_results": {"notes": ["The remaining notes are on the crystal's structure and ground state.", "In our tests on crystals of molecules, so narrow a gap in r²SCAN+rVV10 was typically 25 to 40% narrower than HSE06's, which may itself be too narrow."]}, "run_times": {"this_property": ["Our DFT code, r²SCAN+rVV10 single point with Bader charges (52 atoms, 84 k-points): 26 s on 16 vCPUs (AMD EPYC)."]}}